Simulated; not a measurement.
{"formula": "C14H15NO2", "space_group": "Aea2", "property": "relaxed structure and formation energy", "method": {"name": "r²SCAN+rVV10", "program": "dft", "known_error": "On molecular and organic crystals with hydrogen in our tests, none with a Hubbard U, it put 14 formation energies 0.1 eV per atom below their measured enthalpies, and made volumes 5% too small, on average. Its competing phases and elements may have used any of our builds. Put on one zero, their energies agreed within 0.13 meV per atom in nine of ten, but about one magnetic run in fifty ended in another state."}, "notes": ["The hull is built from a list of measured and predicted phases of these elements, in the same method. Most of those were relaxed by a learned potential and then loosely by DFT, which in a few left the potential's cell as it was.", "The formation energy leaves out zero-point energy, which matters with so much hydrogen, and in our tests those of compounds rich in N–H bonds lay 0.06 to 0.19 eV per atom below their measured enthalpies.", "The cohesive energy is relative to free atoms, and not to free molecules.", "An organic compound can lie far above the hull and still keep, since its bonds change only over high barriers.", "The groups are judged by their atoms' distances, and leave out bonds to metals.", "A label such as C1 counts that element's sites, in the structure's order.", "The formation energy is relative to graphite, H₂ molecules, O₂ molecules and N₂ molecules.", "Our list of phases has no other structure of this formula, so none was compared.", "In a crystal of molecules, the gap in r²SCAN+rVV10 was typically 35 to 45% narrower than by G₀W₀ in our tests."], "values": {"formation_energy_eV_per_atom": -0.128, "energy_above_hull_meV_per_atom": 200, "cohesive_energy_eV_per_atom": 4.92, "band_gap_eV": 2.62, "gap_is_direct": true, "least_direct_gap_eV": 2.62, "density_g_per_cm3": 1.34, "volume_Å3_per_atom": 8.85, "magnetic_order": "none", "covalent_groups_of_non_metals_per_formula_unit": {"C14H15NO2": 1}, "dimensions_of_bonding": 0, "is_polar": true, "nearest_neighbours_Å": {"H–N": 1.01, "C–H": 1.08, "C–O": 1.36, "C–N": 1.39}, "neighbours": {"C1": "1 O at 1.36 Å and 2 C at 1.39 and 1.40 Å", "C2": "1 N at 1.39 Å and 2 C at 1.40 Å", "C3, C4, C6 and C7": "1 H at 1.08 to 1.09 Å and 2 C at 1.38 to 1.40 Å (C–C–C 120 to 121°)", "C5": "3 H at 1.09 Å and 1 O at 1.42 Å", "H1": "1 N at 1.01 Å", "H2, H3, H4, H5, H6, H7 and H8": "1 C at 1.08 to 1.09 Å", "O": "2 C at 1.36 and 1.42 Å (117° apart)", "N": "1 H at 1.01 Å and 2 C at 1.39 Å (C–N–C 127°)"}, "lowest_mixture_of_other_formulas": [{"formula": "C", "share_of_atoms": 0.375}, {"formula": "CH4", "space_group": "I-43m", "share_of_atoms": 0.312, "formation_energy_eV_per_atom": -0.258, "structure_is_from": "the Materials Project"}, {"formula": "NH3·H2O", "space_group": "Pbca", "share_of_atoms": 0.219, "formation_energy_eV_per_atom": -0.675}, {"formula": "H2O", "space_group": "R-3", "share_of_atoms": 0.094, "formation_energy_eV_per_atom": -1.067, "structure_is_from": "the Materials Project"}], "energy_above_that_mixture_meV_per_atom": 200}, "structure": {"cell": {"a": 7.049, "b": 26.672, "c": 6.025}, "sites": [["C", "8b", 0.0026, 0.1436, 0], ["C", "8b", 0.0055, 0.0469, 0.1832], ["C", "8b", 0.0792, 0.444, 0.4774], ["C", "8b", 0.0817, 0.3961, 0.3861], ["C", "8b", 0.0931, 0.2968, 0.2286], ["C", "8b", 0.0888, 0.1347, 0.2048], ["C", "8b", 0.0902, 0.087, 0.2953], ["H", "4a", 0, 0, 0.4532], ["H", "8b", 0.0428, 0.3192, 0.0882], ["H", "8b", 0.0688, 0.2574, 0.1943], ["H", "8b", 0.1488, 0.4744, 0.3894], ["H", "8b", 0.1511, 0.3904, 0.2278], ["H", "8b", 0.1579, 0.1656, 0.2897], ["H", "8b", 0.158, 0.0807, 0.4546], ["H", "8b", 0.2446, 0.3039, 0.2523], ["O", "8b", 0.0107, 0.1918, 0.9248], ["N", "4a", 0, 0, 0.2859]], "relaxed_in": "r²SCAN+rVV10", "before_relaxation": {"source": "a measured one from the Crystallography Open Database", "space_group": "Aea2", "cell": {"a": 7.392, "b": 26.779, "c": 6.145}, "sites": [["C", "8b", 0.0026, 0.1424, 0], ["C", "8b", 0.0044, 0.0468, 0.1829], ["C", "8b", 0.0797, 0.4442, 0.4844], ["C", "8b", 0.0813, 0.3969, 0.3923], ["C", "8b", 0.0842, 0.2978, 0.2316], ["C", "8b", 0.0869, 0.1338, 0.1974], ["C", "8b", 0.089, 0.0866, 0.2874], ["H", "4a", 0, 0, 0.4227], ["H", "8b", 0.0402, 0.3182, 0.1145], ["H", "8b", 0.0661, 0.2632, 0.1965], ["H", "8b", 0.1361, 0.4705, 0.4119], ["H", "8b", 0.1382, 0.3915, 0.2594], ["H", "8b", 0.1427, 0.1601, 0.2702], ["H", "8b", 0.1476, 0.0813, 0.4193], ["H", "8b", 0.2109, 0.304, 0.2526], ["O", "8b", 0.0108, 0.1904, 0.9244], ["N", "4a", 0, 0, 0.2875]]}}, "measured": ["Measured at 293 K: a = 7.392 Å, b = 26.779 Å and c = 6.145 Å (Aksenov et al., RSC Adv., 2015; COD 7222379). The relaxed volume is 6.9% smaller. In the measured cell, the relaxed fractional coordinates put every atom but H within 0.08 Å of its measured place, and every H within 0.25 Å. A measured place of H is often rough, above all where it was found with X-rays, which hardly see H and put it too near the atom that it is bonded to."], "notes_on_the_results": {"notes": ["DFT reaches this structure both by itself and after a learned potential has taken the relaxation's first steps. No distortion of lower symmetry was looked for, except any that an order of spins or orbitals brings, so the crystal may be unstable against one.", "Its volume ends 7% smaller than in the measured structure from which it began. The calculation leaves out thermal and zero-point expansion.", "The strongest bonds, judged by their lengths, form separate C₁₄H₁₅O₂N groups, and the shortest contact between those is H–H at 2.32 Å. Between atoms other than H it is C–C at 3.39 Å.", "No moments survive from a start with parallel spins.", "The band gap is direct, at Γ. The valence bands are as high at the zone-boundary point k = (0, 1, 0), to within 0.01 eV. Here k is in the reciprocal axes of the conventional cell."]}, "run_times": {"relaxation_and_ground_state": ["The learned potential PET-MAD, first guess at the structure, which DFT may not use (64 atoms): 22 s on 4 vCPUs (Intel Xeon).", "r²SCAN+rVV10 single point, 2 runs (64 atoms, 20 k-points, spin-polarised): 28 s each on 16 vCPUs (Intel Xeon).", "r²SCAN+rVV10 relaxation, 4 runs (64 atoms): from 22 s (72 k-points, 2 steps) to 48 s (20 k-points, 13 steps) on 16 vCPUs (Intel Xeon), summing to 2.3 min.", "r²SCAN+rVV10 single point with band energies, 2 runs (64 atoms, 20 k-points): 18 s (bands at 39 k-points) and 19 s (bands at 8 k-points) on 16 vCPUs (Intel Xeon).", "Together these used 63 vCPU-minutes."]}}